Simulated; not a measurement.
{"formula": "NaPdZr2F11", "space_group": "C2/m", "property": "refractive index and optical absorption", "method": {"name": "r²SCAN by independent particles, moved to HSE06's gap, without excitons, local fields, phonons or spin–orbit coupling", "program": "dft", "known_error": "We have no test on magnets, and in our tests on 54 other crystals with direct gaps over 1.2 eV, it missed the refractive index measured below the gap by 3% on average."}, "notes": ["In a magnet one shift for all transitions is crude, and those within an ion's own shell, which colour many such crystals, are missing.", "The onsets share the error of HSE06's gap. In our one test on a magnet of a 4d or 5d metal HSE06's gap was about 2 eV wider than the measured one, and in 44 magnetic insulators of 3d metals it missed by 0.7 eV on average.", "The remaining notes are on the crystal's structure and ground state.", "r²SCAN can choose the wrong magnetic order, or give one to a crystal that really has none."], "caution": "Some of these results are doubtful; see the notes after them.", "values": {"refractive_index_at_long_wavelengths": 1.5, "electronic_permittivity": 2.26, "refractive_index_at_589_nm": 1.52, "refractive_index_at_589_nm_by_polarisation": {"along c": 1.5, "nearly perpendicular to the ac plane": 1.53, "nearly perpendicular to the bc plane": 1.53}, "birefringence_at_long_wavelengths": 0.029, "birefringence_at_589_nm": 0.031, "abbe_number": 57, "onset_of_direct_absorption_at_1_per_μm_eV": 4.46, "onset_above_band_gap_eV": 0.01, "onset_of_direct_absorption_at_10_per_μm_eV": 4.5, "direct_absorption_at_589_nm_per_μm": 0, "efficiency_of_an_ideal_solar_cell_0.5_μm_thick_by_direct_absorption_percent": 0.0}, "structure": {"cell": {"a": 9.29, "b": 6.86, "c": 7.857, "beta": 116.05}, "sites": [["Na", "2a", 0, 0, 0], ["Pd", "2c", 0, 0, 0.5], ["Zr", "4i", 0.4995, 0, 0.2308], ["F", "2d", 0, 0.5, 0.5], ["F", "4g", 0, 0.3316, 0], ["F", "4i", 0.2589, 0, 0.652], ["F", "4i", 0.265, 0, 0.1072], ["F", "8j", 0.0097, 0.2098, 0.2995]], "relaxed_in": "r²SCAN", "starting_structure": "a measured one from the Crystallography Open Database"}, "ground_state": {"method": "r²SCAN", "program": "dft", "energy_above_hull_meV_per_atom": 12, "magnetic_order": "antiferromagnetic"}, "notes_on_the_results": {"notes": ["Every transition is moved up by 1.82 eV, which makes the least direct gap 4.46 eV, as in HSE06. That is also its band gap, to within 0.02 eV.", "The transition across r²SCAN's least direct gap is forbidden or nearly so: its Kane energy 2|p|²/m is under 0.01 eV. No transition at that point up to 3.0 eV higher has a mean Kane energy of 1 eV. But absorption is strong just above that gap, so the transition across the least direct gap doesn't describe the edge.", "Some polarisation reaches 1 per μm at 4.46 eV, but from 5.38 to 6.57 eV none does, and only at 6.88 eV do they all. The first polarisation lies nearly perpendicular to the ac plane and the last at 10° from b, 8° apart. In between, the strongest absorption falls back to 0.00 per μm, at 4.98 eV.", "Up to 11 eV, the mean ε₂, smoothed, has peaks of 1.0 at 7.1 eV, 1.2 at 7.6 eV, 0.95 at 8.2 eV and 2.7 at 10.1 eV.", "A weaker band lies below the main absorption, and the onset at 1 per μm may be either's.", "The remaining notes are on the crystal's structure and ground state.", "Without a U, the gap in r²SCAN of a compound with moments on an open d shell can be several times too narrow."]}, "run_times": {"this_property": ["HSE06 single point with band energies (30 atoms, 20 k-points, bands at 7 k-points, spin-polarised): 1.7 min on 16 vCPUs (AMD EPYC).", "r²SCAN single point with independent-particle optics, 2 runs (30 atoms, 96 k-points, spin-polarised): 2.0 min (1 k-point for the optics, 79 empty bands) and 70 min (124 empty bands) on 16 vCPUs (AMD EPYC).", "Together these used 20 vCPU-hours."]}}